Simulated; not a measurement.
{"fragment": "SiHI3", "formula": "SiHI3", "face": "CoSi₂(111)", "about": "Part of a network of reactions for the thermal atomic layer deposition of CoSi2 on itself. The slab was cut from the crystal at rev-vdW-DF2's lattice (a = 5.349 Å), and is 10.7 Å thick, with its lowest 50% of atoms held and Si outermost. In rev-vdW-DF2 it had the lowest surface energy of 18 endings of 9 low-index faces that aren't polar, each in its smallest cell, at chemical potentials midway between those of the film's equilibria with its two neighbouring solids. In rev-vdW-DF2's tests of this slab with Cl, CO and an adatom, a finer k-mesh than the energies' moved an energy of adsorption by up to 0.02 eV (1.6%), a wider cell (where the site was the same) by 0.01 eV (1.2%), and more held layers by 0.09 eV (7.5%), where the percentages are of those energies' mean size.", "method": "Plane-wave PAW DFT. rev-vdW-DF2 made the structures and vibrations, from starts that learned potentials proposed, and r²SCAN+rVV10, optB88-vdW and RPBE are single points on those structures. optB88-vdW is close kin to rev-vdW-DF2, so their agreement shows little, and RPBE has no dispersion, so it binds large fragments too weakly. A star marks what is adsorbed. Each fragment is alone in its cell on a clean face, where a film that grows is crowded and rough. Energies are electronic, with no zero-point energy unless they say so. The slab is Co36Si72, with its lowest 54 atoms held, in a cell of 1.12 nm² by 30 Å, with a dipole correction. Its k-mesh is 2×2 shifted for structures and 3×3 shifted for energies, which are extrapolated from a Gaussian smearing of 0.2 eV. Each energy had a search for lower electronic states. rev-vdW-DF2's also tested for a magnet, and the other methods have spin only where it found one. Free molecules and solids were relaxed in rev-vdW-DF2 too, in cells and meshes of their own, and each method has one cutoff for them and the slab. Atoms count as bonded within 1.22 times the sum of their covalent radii plus 0.1 Å, and hollows of different stacking aren't told apart. Wavenumbers are with the slab held still, so by the reduced mass the stretch of a bond to one of its atoms is too low, by up to about half where that atom is much the lighter.", "search": "The learned potential PET-MAD relaxed 112 starts, which were made by bringing the free molecule down onto the face, so a form that lies behind a barrier isn't among them. It then tried 64 changes to the lowest. Another learned potential relaxed 144 more starts. DFT relaxed 5 of the proposed structures.", "known_errors": ["Against 9 binding energies of H, O and small molecules on Ru, Rh and Ir, derived from measurements, the mean absolute error was 0.33 eV (29% of the mean size) in rev-vdW-DF2, 0.49 (43%) in r²SCAN+rVV10, 0.33 (29%) in optB88-vdW and 0.29 (25%) in RPBE. In rev-vdW-DF2, all of them were too strong. RPBE's error is mostly that of NH₃ and two alkanes, which it binds too weakly or not at all. In rev-vdW-DF2, 7 differences between them of over 0.2 eV (0.61 on average) were 25% off, and 100% had the right sign. So rev-vdW-DF2 missed our pass mark (0.2 eV and 25%, with differences under 50% off and 85% right in sign). Trends between faces are barely tested. No measured case had a halogen, a precursor or a large ligand, or was on Mo or a compound.", "A random 75 early fragments were searched again, about three times as hard and from another seed. In rev-vdW-DF2 that found a state over 0.1 eV lower (3% of a mean formation energy) in 6 of them, by at most 0.8 eV. The larger ones among them had had about 50 to 65 starts on PET-MAD, where later ones have 112."], "adsorption_energy_eV": {"reaction": "SiHI3(g) → SiHI3*", "rev-vdW-DF2": -0.67, "r²SCAN+rVV10": -0.66, "optB88-vdW": -0.8, "RPBE": 0.31, "range": "1.11 eV, 182% of their mean size (0.14 eV without RPBE)", "signs": "differ, but only by RPBE's"}, "formation_energy_eV": {"reaction": "3 HI(g) + SiH4(g) → SiHI3* + 3 H2(g)", "rev-vdW-DF2": -2.68, "r²SCAN+rVV10": -2.77, "optB88-vdW": -2.86, "RPBE": -1.49, "range": "1.37 eV, 56% of their mean size (0.18 eV without RPBE)", "signs": "agree"}, "desorption": {"about": "Whole, by detailed balance with an ideal gas, assuming that every collision sticks with no barrier, on 15 sites a nm². It may react sooner. The adsorbate's atoms vibrate harmonically on a rigid slab, with imaginary modes and those under 50 cm⁻¹ raised to that, which understates the entropy of what is loosely bound.", "°C": [200, 300, 400], "rev-vdW-DF2_zero_point_change_on_adsorbing_eV": 0.01, "free_energy_of_adsorption_at_10_Pa_eV": {"rev-vdW-DF2": [0.69, 0.96, 1.22], "r²SCAN+rVV10": [0.69, 0.96, 1.22], "optB88-vdW": [0.55, 0.82, 1.09]}, "log10_rate_constant_per_s": {"rev-vdW-DF2": [10.9, 12.0, 12.7], "r²SCAN+rVV10": [10.9, 12.0, 12.7], "optB88-vdW": [9.5, 10.8, 11.7], "range": [1.4, 1.2, 1.0]}, "unbound_at_this_structure_or_too_weakly_bound_for_a_rate_in": ["RPBE"]}, "in_rev-vdW-DF2": {"bonded": "no bond to the slab", "bonds_to_the_slab_Å": "none, and the nearest contact is 3.92 Å", "own_bonds_Å": {"I1–Si2": 2.46, "Si2–H3": 1.49, "Si2–I4": 2.46, "Si2–I5": 2.46}, "bader_charge_e": 0.0, "bader_charges_e": {"I1": -0.46, "Si2": 1.97, "H3": -0.6, "I4": -0.46, "I5": -0.45}, "work_function_eV": {"clean": 5.15, "with_it": 4.85}, "largest_move_of_a_slab_atom_Å": 0.02, "wavenumbers_cm-1": "12 13 16 27 28 28 71 71 113 269 366 367 674 675 2173", "structure_Å": "I1 0.00 0.00 3.32; Si2 -2.01 1.16 4.11; H3 -2.01 1.16 5.60; I4 -2.01 3.49 3.32; I5 -4.03 0.00 3.32"}, "run_times": ["a search for a fragment's poses with the learned potential PET-MAD (113 atoms): 763 s on 16 vCPUs (AMD EPYC).", "relaxations with a learned potential, and not DFT (113 atoms): 6 s on one shared H100.", "rev-vdW-DF2 relaxation of a slab, 6 runs (108 to 113 atoms): 32 to 267 s each on 16 vCPUs (AMD EPYC, Intel Xeon).", "rev-vdW-DF2 single point on a slab, with a search for lower electronic states, 3 runs (108 to 113 atoms): 27 to 556 s each on 16 vCPUs (AMD EPYC).", "r²SCAN+rVV10 single point on a slab, with a search for lower electronic states, 2 runs (108 to 113 atoms): 159 to 261 s each on 16 vCPUs (AMD EPYC).", "optB88-vdW single point on a slab, with a search for lower electronic states, 2 runs (108 to 113 atoms): 43 to 87 s each on 16 vCPUs (AMD EPYC).", "RPBE single point on a slab, with a search for lower electronic states, 2 runs (108 to 113 atoms): 38 to 62 s each on 16 vCPUs (AMD EPYC).", "rev-vdW-DF2 force constants of an adsorbate by finite differences in the DFT code (113 atoms): 569 s on 16 vCPUs (AMD EPYC)."]}